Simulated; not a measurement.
{"series": "Splitting the dimer of MH2(SH), in the gas", "what_changes": "the central atom, M", "about": "These values are gathered from the members' own records, and the series may have further members that aren't given here. A pair of members is compared in the methods that have both. The methods disagree on it if two put it in opposite orders, each by more than any stated margin, and it's otherwise too close to tell if one is within that margin. Signs are counted likewise. A percentage is null where the mean size is within the margin. Agreement between methods doesn't show that they're right.", "quantities": [{"quantity": "the reaction's enthalpy at 298 K, in kJ/mol", "methods_and_checks": ["Single points, in Gaussian bases, on PBE0-D3(BJ) structures, with shared vibrational and spin–orbit terms. CCSD(T) is in a triple-zeta basis, with MP2's correction to quadruple zeta. A member may never have been made. The check that follows covers only the members that are marked as within it. On 20 measured enthalpies of splitting dimers (halides of Li, Na, K, Al, Ga, In, Sn and Fe, and Al2Me6), ωB97M-V is off by a mean of 5 kJ/mol (3.1%), and passes the marks that were set beforehand."], "members": [{"member": "AlH2(SH)", "note": "The dimer is bridged by 2 SH.", "ωB97M-V": 154.6, "PBE0-D3(BJ)": 168.0, "r²SCAN-D4": 162.8, "ωB97M(2)": 153.0, "CCSD(T)": 153.2}, {"member": "GaH2(SH)", "note": "The dimer is bridged by 2 SH.", "ωB97M-V": 119.4, "PBE0-D3(BJ)": 129.4, "r²SCAN-D4": 128.3, "ωB97M(2)": 122.6, "CCSD(T)": 122.2}, {"member": "InH2(SH)", "note": "The dimer is bridged by 2 SH.", "ωB97M-V": 137.5, "PBE0-D3(BJ)": 140.9, "r²SCAN-D4": 142.0, "ωB97M(2)": 141.0, "CCSD(T)": 138.1}], "agreement": {"margin": 4.0, "all methods": {"on_each_member's_sign": {"agree": 3, "disagree": 0}, "on_each_pair's_order": {"agree": 3, "disagree": 0}}, "PBE0-D3(BJ) against ωB97M-V": {"on_each_member's_sign": {"agree": 3, "disagree": 0}, "on_each_pair's_order": {"agree": 3, "disagree": 0}, "mean_difference": 8.93, "mean_absolute_difference_as_percent_of_the_mean_size": 6.5, "mean_absolute_difference_in_changes_between_members_as_percent_of_their_mean_size": 28.4}, "r²SCAN-D4 against ωB97M-V": {"on_each_member's_sign": {"agree": 3, "disagree": 0}, "on_each_pair's_order": {"agree": 3, "disagree": 0}, "mean_difference": 7.2, "mean_absolute_difference_as_percent_of_the_mean_size": 5.2, "mean_absolute_difference_in_changes_between_members_as_percent_of_their_mean_size": 12.5}, "ωB97M(2) against ωB97M-V": {"on_each_member's_sign": {"agree": 3, "disagree": 0}, "on_each_pair's_order": {"agree": 3, "disagree": 0}, "mean_difference": 1.7, "mean_absolute_difference_as_percent_of_the_mean_size": 2.0, "mean_absolute_difference_in_changes_between_members_as_percent_of_their_mean_size": 14.5}, "CCSD(T) against ωB97M-V": {"on_each_member's_sign": {"agree": 3, "disagree": 0}, "on_each_pair's_order": {"agree": 3, "disagree": 0}, "mean_difference": 0.667, "mean_absolute_difference_as_percent_of_the_mean_size": 1.2, "mean_absolute_difference_in_changes_between_members_as_percent_of_their_mean_size": 11.9}}}]}